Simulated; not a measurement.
{"formula": "K4TlBr5", "space_group": "Immm", "property": "effective masses", "method": {"name": "r²SCAN+rVV10 without spin–orbit coupling or phonons, as the bare bands' conductivity masses, averaged over each edge's carriers at 300 K", "program": "The DFT code and BoltzTraP2 26.3.1", "known_error": "Without spin–orbit coupling, masses in compounds of Tl, Pb, Bi, Po or At can be far off, and in our tests on two lead chalcogenides were about four times the measured ones or more."}, "notes": ["A carrier's mass is the harmonic mean over directions.", "The distance to the next band is the least at one k-point, among the states within 0.1 eV of the edge.", "Spin–orbit coupling on its heavy atoms can change the masses markedly.", "Values are capped at 50 mₑ. A heavier mass is only rough, and the interpolation's noise can make it far too light.", "Coordinates of k are in the reciprocal axes of the conventional cell.", "The remaining notes are on the crystal's structure and ground state.", "Without spin–orbit coupling, the gap in r²SCAN+rVV10 of a halide of Tl or Pb is typically about 10% too narrow.", "With spin–orbit coupling a gap in r²SCAN+rVV10 is usually too narrow, so it needn't be nearer the real one than the gap without."], "values": {"electron_mass_mₑ": 0.53, "electron_masses_by_direction_mₑ": {"along b": 0.19, "along a": 1.9, "along c": 30}, "electron_density_of_states_mass_mₑ": 1.7, "effective_density_of_conduction_states_at_300_K_per_cm3": 5.8e+19, "conduction_bottom_at": "zone-boundary point k = (0, 0.5, 0.5)", "distance_to_the_next_conduction_band_eV": 0.04, "hole_mass_mₑ": 0.94, "hole_masses_by_direction_mₑ": {"along b": 0.32, "along a": 12, "along c": "over 50"}, "hole_density_of_states_mass_mₑ": 4.7, "effective_density_of_valence_states_at_300_K_per_cm3": 2.5e+20, "valence_top_at": "near k = (0.2, 0.5, 0.5)", "distance_to_the_next_valence_band_eV": 1.07}, "structure": {"cell": {"a": 4.626, "b": 6.55, "c": 23.225}, "sites": [["K", "4i", 0, 0, 0.2012], ["K", "4i", 0, 0, 0.4004], ["Tl", "2a", 0, 0, 0], ["Br", "2d", 0.5, 0, 0.5], ["Br", "4j", 0.5, 0, 0.1024], ["Br", "4j", 0.5, 0, 0.3007]], "relaxed_in": "r²SCAN+rVV10", "starting_structure": "a calculated one from the Alexandria database"}, "ground_state": {"method": "r²SCAN+rVV10", "program": "dft", "energy_above_hull_meV_per_atom": 6, "magnetic_order": "none"}, "notes_on_the_results": {"notes": ["Holes, whose edge lies at a point near k = (0.2, 0.5, 0.5): 0.32 mₑ along b, 11.9 along a and 18000 along c, with a harmonic mean of 0.94. Their density-of-states mass, with all bands and valleys, is 4.69 mₑ. At the edge's own wavevector, the next band lies 1.24 eV lower. Among the states within 0.1 eV of the edge, that vertical distance falls to about 1.07 eV."]}, "run_times": {"this_property": ["r²SCAN+rVV10 single point with band energies, 6 runs (10 atoms, 25 k-points): from 6 s (bands at 40 k-points) to 22 s (bands at 320 k-points) on 16 vCPUs (Intel Xeon), summing to 75 s.", "r²SCAN+rVV10 single point with band energies (10 atoms, 25 k-points, bands at 1 k-point): 12 s on 4 vCPUs (Intel Xeon).", "BoltzTraP2, band interpolation and Boltzmann transport (10 atoms, 3 bands, 679 irreducible k-points): 33 s on 4 vCPUs (AMD EPYC).", "Together these used 23 vCPU-minutes."]}}